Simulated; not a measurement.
{"formula": "CoAuSn4", "space_group": "P4/mmm", "property": "electric field gradients and quadrupole couplings", "method": {"name": "r²SCAN", "program": "dft", "known_error": "These runs use the DFT code's usual PAW data, as the ground state did."}, "notes": ["The gradients are for atoms at rest. Vzz is the tensor's principal value of largest size. A coupling is the size of eQVzz/h, for the isotope's tabulated quadrupole moment Q (Stone, IAEA, INDC(NDS)-0833, 2021).", "Spin–orbit coupling is left out, which can move the gradients at and beside Au and Sn. In our tests it moved some heavy elements' by next to nothing, and Bi's in Bi₂Se₃ by over half.", "The gradients are those of the magnetic state, whose order, uneven filling of the orbitals or slight distortion can give a site a gradient or an asymmetry that the structure's symmetry forbids. Where it makes a site's atoms differ, the largest is given. An NQR line leaves out the hyperfine field of that order, which would split it.", "The remaining notes are on the crystal's structure and ground state.", "r²SCAN puts the magnetic metals Cr, Fe and Co too low in energy beside many of their compounds, so one that has been made can seem unstable, most of all where that element is among its competing phases. r²SCAN puts grey tin, the reference for Sn, about 0.1 eV per atom too far below white tin, the metal (against the real difference in Mehl et al., arXiv:2010.07168). So a metal's formation energy can be about 0.1 eV too high for each Sn atom, as our fit to measured intermetallics also finds, with a wide scatter. That changes its energy above the hull only where elemental Sn is a competing phase."], "caution": "Some of these results are doubtful; see the notes after them.", "values": {"sites": {"Co": {"Vzz_1e21_V_per_m2": 0.45, "asymmetry": 0.0, "isotope": "59Co", "quadrupole_coupling_size_MHz": 4.55, "highest_NQR_line_MHz": 0.974}, "Au": {"Vzz_1e21_V_per_m2": -0.01}, "Sn": {"Vzz_1e21_V_per_m2": -10.7, "asymmetry": 0.84}}}, "structure": {"cell": {"a": 4.497, "c": 6.604}, "sites": [["Co", "1a", 0, 0, 0], ["Au", "1d", 0.5, 0.5, 0.5], ["Sn", "4i", 0, 0.5, 0.2306]], "relaxed_in": "r²SCAN", "starting_structure": "a calculated one from the Alexandria database"}, "ground_state": {"method": "r²SCAN", "program": "dft", "energy_above_hull_meV_per_atom": 69, "magnetic_order": "ferromagnetic", "kind_of_order_is_decided_in_this_method": false}, "notes_on_the_results": {"notes": ["At Au, a coarser mesh of k-points changes the gradient by 87%.", "By Löwdin's projections in the DFT code, Au's d orbitals hold 9.58 electrons, and dxy + dx²−y² − (dxz + dyz)/2 − dz² is +0.02, with z along the axis of Vzz. These counts move charge from anions to cations, so they compare only between sites with like neighbours, and to about 0.03 electron. A positive imbalance makes Vzz more positive, but uneven p orbitals, which aren't counted, often outweigh it.", "The gradient at Au is less sure than the known error says. Those of linear gold(I) were 11 to 38% too small, and those of square-planar gold(III) up to 1.9 mm/s off, most of all where the measured one is near zero.", "At Co and Sn, a coarser mesh of k-points may change the gradient by up to a quarter, or by 0.04 × 10²¹ V/m² where it is small.", "At Au the asymmetry comes out as 0.00, with Vzz along c, and 197Au's coupling and highest NQR line as 0.136 and 0.068 MHz. Only Vzz is given as a value, and it shows only that the gradient is near zero, since in a metal so small a one may be mostly the k-mesh's noise.", "Where the asymmetry is near 1, Vzz's sign and axis say little.", "The remaining notes are on the crystal's structure and ground state.", "The magnetic order is undecided, since the lowest states are too close to rank with confidence. DFT often gives a metal weak moments that the real one lacks, so this one's may not be real."]}, "run_times": {"this_property": ["r²SCAN single point with electric field gradients, 3 runs (6 atoms, 2,916 k-points, spin-polarised): 1.9 to 3.9 min each on 4 vCPUs (Intel Xeon), summing to 7.8 min.", "r²SCAN search for the lowest filling of the orbitals with electric field gradients (6 atoms, 2,916 k-points, spin-polarised): 2.6 min on 4 vCPUs (Intel Xeon).", "r²SCAN single point with electric field gradients on a coarser k-mesh as a check, 3 runs (6 atoms, 1,372 k-points, spin-polarised): 72 s to 3.3 min each on 4 vCPUs (Intel Xeon), summing to 6.1 min.", "r²SCAN search for the lowest filling of the orbitals with electric field gradients on a coarser k-mesh as a check (6 atoms, 1,372 k-points, spin-polarised): 2.4 min on 4 vCPUs (Intel Xeon).", "r²SCAN single point (6 atoms, 800 k-points, spin-polarised): 2.3 min on 4 vCPUs (AMD EPYC).", "Together these used 85 vCPU-minutes."]}}